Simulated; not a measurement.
{"formula": "SrPt2Al2", "space_group": "P4/nmm", "property": "plasma frequency and Fermi velocity", "method": {"name": "r²SCAN", "program": "The DFT code and BoltzTraP2 26.3.1", "known_error": "In our tests on 28 metals, its plasma frequencies missed the measured ones by 13% in the median and were mostly too high, most of all in the magnets Fe and FeSn, at 1.7 and 2.6 times the measured."}, "notes": ["BoltzTraP2 interpolated the bands from 115 irreducible k-points. The sums over the Fermi surface are at 300 K, without spin–orbit coupling. The plasma frequency is Drude's, unscreened. All electrons are taken to have one mean free path λ, which isn't calculated. Correlations that make electrons heavier are left out."], "caution": "The crystal's structure or ground state is in some doubt; see the notes after the results.", "structure": {"origin_choice": 2, "cell": {"a": 4.419, "c": 10.112}, "sites": [["Sr", "2c", 0.25, 0.25, 0.2439], ["Pt", "2a", 0.75, 0.25, 0], ["Pt", "2c", 0.25, 0.25, 0.6286], ["Al", "2b", 0.75, 0.25, 0.5], ["Al", "2c", 0.25, 0.25, 0.8805]], "relaxed_in": "r²SCAN", "starting_structure": "a calculated one from the Alexandria database"}, "values": {"plasma_frequency_eV": 4.89, "rms_fermi_velocity_1e5_m_per_s": 6.34, "resistivity_times_mean_free_path_1e-16_ohm_m2": 13.7, "lowest_plasma_frequency_eV": 3.43, "highest_plasma_frequency_eV": 5.48, "resistivity_times_mean_free_path_along_best_axis_1e-16_ohm_m2": 10.7, "resistivity_times_mean_free_path_along_worst_axis_1e-16_ohm_m2": 32.1}, "ground_state": {"method": "r²SCAN", "program": "dft", "energy_above_hull_meV_per_atom": 11, "magnetic_order": "none"}, "notes_on_the_results": {"notes": ["The plasma frequency is 5.48 eV in the ab plane and 3.43 along c, with a root mean square of 4.89. On their own k-mesh, these sums have 0.45 states per eV and atom at the Fermi level.", "The resistivity times λ is 10.7 × 10⁻¹⁶ Ω m² in the ab plane and 32.1 along c, with a harmonic mean of 13.7.", "The remaining notes are on the crystal's structure and ground state.", "The crystal lies 11 meV per atom above another structure of this formula, one from OQMD in space group I4/mmm."]}, "run_times": {"this_property": ["r²SCAN single point with band energies (10 atoms, 256 k-points, bands at 50 k-points): 20 s on 4 vCPUs (AMD EPYC).", "r²SCAN single point with band energies, 2 runs (10 atoms, 256 k-points): 7 s (bands at 115 k-points) and 13 s (bands at 320 k-points) on 16 vCPUs (AMD EPYC).", "BoltzTraP2, band interpolation and Boltzmann transport, 2 runs (10 atoms, 10 bands): 7 s (115 irreducible k-points) and 9 s (50 irreducible k-points) on 4 vCPUs (AMD EPYC).", "Together these used 7.7 vCPU-minutes."]}}